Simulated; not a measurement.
{"formula": "YPt3Zn2", "space_group": "P6_3/mmc", "property": "relaxed structure and formation energy", "method": {"name": "r²SCAN", "program": "our DFT code", "known_error": "On alloys and other crystals with few anions or none in our tests, it missed measured formation enthalpies by 0.05 eV per atom and volumes by 1.5% on average. Its competing phases and elements may have used any of our builds. Put on one zero, their energies agreed within 0.13 meV per atom in nine of ten, but about one magnetic run in fifty ended in another state."}, "notes": ["A learned potential took the relaxation's first steps, and DFT finished it. No distortion of lower symmetry was looked for, except any that an order of spins or orbitals brings, so the crystal may be unstable against one.", "The values with spin–orbit coupling rest on a further run, with no atom moved. All the others leave it out. In our tests on six compounds, our DFT code and VASP differed by 0.01 eV per atom on average in the coupling's effect on the formation energy.", "The hull is built from a list of measured and predicted phases of these elements, in the same method. Most of those were relaxed by a learned potential and then loosely by DFT, which in a few left the potential's cell as it was.", "In our tests the cohesive energies of 22 transition metals missed by 0.4 eV per atom on average, and a compound carries its elements' errors in proportion.", "The states at the Fermi level are averaged over about 0.1 eV.", "A label such as Pt1 counts that element's sites, in the structure's order.", "The formation energy is relative to hcp Y (ferromagnetic in r²SCAN, unlike the real metal; the moments lower that metal by about 40 meV per Y atom), fcc Pt and hcp Zn.", "Our list of phases has no other structure of this formula, so none was compared."], "structure": {"cell": {"a": 4.358, "c": 12.324}, "sites": [["Y", "2b", 0, 0, 0.25], ["Pt", "2a", 0, 0, 0], ["Pt", "4f", "1/3", "2/3", 0.1295], ["Zn", "4f", "1/3", "2/3", 0.5805]], "relaxed_in": "r²SCAN", "before_relaxation": {"source": "a guess, made by putting other elements into another crystal's structure, and relaxing or resizing it with learned potentials", "space_group": "P6_3/mmc", "cell": {"a": 4.346, "c": 12.372}, "sites": [["Y", "2b", 0, 0, 0.25], ["Pt", "2a", 0, 0, 0], ["Pt", "4f", "1/3", "2/3", 0.1312], ["Zn", "4f", "1/3", "2/3", 0.5786]]}}, "values": {"formation_energy_eV_per_atom": -0.902, "energy_above_hull_meV_per_atom": 15, "cohesive_energy_eV_per_atom": 4.92, "band_gap_eV": 0.0, "states_at_fermi_level_per_eV_per_atom": 0.39, "unenhanced_sommerfeld_coefficient_mJ_per_K2_per_mol_of_atoms": 0.92, "density_g_per_cm3": 13.19, "volume_Å3_per_atom": 16.89, "magnetic_order": "none", "formation_energy_with_spin_orbit_eV_per_atom": -0.869, "band_gap_with_spin_orbit_eV": 0.0, "states_at_fermi_level_with_spin_orbit_per_eV_per_atom": 0.38, "dimensions_of_bonding": 3, "is_polar": false, "nearest_neighbours_Å": {"Pt–Zn": 2.59, "Y–Pt": 2.92}, "neighbours": {"Y": "8 Pt (6 at 2.92 and 2 at 3.08 Å) and 6 Zn at 3.27 Å", "Pt1": "6 Zn at 2.70 Å, 6 Pt at 2.98 Å and 2 Y at 3.08 Å", "Pt2": "4 Zn at 2.59 Å, 3 Y at 2.92 Å and 4 Pt (1 at 2.97 and 3 at 2.98 Å)", "Zn": "7 Pt (4 at 2.59 and 3 at 2.70 Å), 3 Zn at 3.20 Å and 3 Y at 3.27 Å"}, "lowest_mixture_of_other_formulas": [{"formula": "Y2Pt4Zn3", "space_group": "Cmce", "share_of_atoms": 0.375, "formation_energy_eV_per_atom": -0.977, "structure_is_from": "OQMD"}, {"formula": "Y6Pt13Zn4", "space_group": "Im-3m", "share_of_atoms": 0.319, "formation_energy_eV_per_atom": -1.118, "structure_is_by_analogy": true}, {"formula": "PtZn", "space_group": "P4/mmm", "share_of_atoms": 0.306, "formation_energy_eV_per_atom": -0.632, "structure_is_from": "the Materials Project"}], "energy_above_that_mixture_meV_per_atom": 15}, "notes_on_the_results": {"notes": ["The relaxed crystal is itself among the listed phases, one built by analogy with a form of YPt₃Al₂.", "No lower state came from starting with parallel spins."]}, "run_times": {"relaxation_and_ground_state": ["The learned potential PET-MAD, first guess at the structure, which DFT may not use (12 atoms): 9 s on 4 vCPUs (AMD EPYC).", "Our DFT code, r²SCAN single point, 5 runs (12 atoms): from 9 s (192 k-points, light settings) to 26 s (576 k-points) on 4 vCPUs (AMD EPYC), summing to 78 s.", "Our DFT code, r²SCAN relaxation, 2 runs (12 atoms): 8 s (243 k-points, 5 steps) and 12 s (576 k-points, 4 steps) on 16 vCPUs (AMD EPYC).", "Our DFT code, r²SCAN single point with band energies (12 atoms, 324 k-points, bands at 120 k-points): 12 s on 16 vCPUs (AMD EPYC).", "Our DFT code, r²SCAN single point with density of states (12 atoms, 147 k-points, 1,176-point k-mesh for the density of states): 22 s on 4 vCPUs (AMD EPYC).", "Our DFT code, r²SCAN+SOC single point with density of states (12 atoms, 147 k-points, 1,176-point k-mesh for the density of states): 23 s on 16 vCPUs (AMD EPYC).", "Together these used 22 vCPU-minutes."]}}